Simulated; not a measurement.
{"formula": "RbAgZrTe2S", "space_group": "P2_1/m", "property": "Bader charges", "method": {"name": "r²SCAN+rVV10, with Bader's analysis of the density", "program": "our DFT code", "known_error": "In our tests on over 100 crystals, our DFT code's and VASP's mean charges of an element differed by 0.01 e in the median, and by about 0.3 e at most, in perchlorates, where our DFT code's match a calculation with all the electrons."}, "notes": ["Sites are numbered by element in the order of the structure's list, and are given only where an element's atoms differ by 0.05 e or more.", "A Bader charge is not an oxidation state: in a salt it's usually smaller, and in an alloy it also counts how the atoms share the space.", "Our own script averages the atoms' charges, and gives any maximum of the density on a bond between two like atoms of a non-metal or metalloid to those atoms.", "The values leave out spin–orbit coupling.", "The remaining notes are on the crystal's structure and ground state.", "r²SCAN+rVV10 puts Cu's and Ag's filled d levels too high, so such a compound's gap is typically 0.6 to 1.1 eV too narrow, and can close."], "structure": {"cell": {"a": 8.819, "b": 4.076, "c": 10.367, "beta": 111.98}, "sites": [["Rb", "2e", 0.2304, 0.25, 0.2325], ["Ag", "2e", 0.426, 0.25, 0.8959], ["Zr", "2e", 0.8291, 0.25, 0.3552], ["Te", "2e", 0.4013, 0.25, 0.6234], ["Te", "2e", 0.774, 0.25, 0.0634], ["S", "2e", 0.977, 0.25, 0.6244]], "relaxed_in": "r²SCAN+rVV10", "starting_structure": "a calculated one from the Open Quantum Materials Database"}, "values": {"mean_charges_e": {"Rb": 0.8, "Ag": 0.06, "Zr": 1.99, "Te": -0.81, "S": -1.22}, "charges_of_unlike_sites_e": {"Te1": -0.89, "Te2": -0.73}, "mean_basin_volumes_Å3": {"Rb": 27.7, "Ag": 20.8, "Zr": 14.0, "Te": 40.9, "S": 28.4}}, "ground_state": {"method": "r²SCAN+rVV10", "program": "our DFT code", "energy_above_hull_meV_per_atom": 0, "magnetic_order": "none"}, "run_times": {"this_property": ["Our DFT code, r²SCAN+rVV10 single point with Bader charges (12 atoms, 120 k-points): 19 s on 16 vCPUs (Intel Xeon)."]}}